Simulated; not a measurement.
{"material": "amorphous Al₈₉Si₁₁ oxide", "nominal_atomic_percent": {"Al": 34.83, "O": 60.86, "Si": 4.31}, "how_its_cells_were_made": "The learned potential PET-MAD-S 1.6 cooled 6 melts of about 98 atoms (starting temperature 3200 to 3500 K) at 70 to 78 K/ps, with its pressure corrected to DFT's, to 45% of their starting temperature, and then to 300 K in a few ps. VASP, in r²SCAN+rVV10 without spin, then relaxed each glass's atoms and volume at 0 K. Springs kept the hot anions from pairing. So fast a quench leaves more disorder than a real glass has, and the composition may really crystallise or unmix.", "cell": "Number 2 of 6. One cell's values scatter about the glass's.", "atoms_in_the_cell": {"Al": 34, "O": 59, "Si": 4}, "structure": {"method": "A learned potential's quench, last relaxed in r²SCAN+rVV10 by our DFT code.", "cubic_cell_side_angstrom": 10.304, "positions_angstrom": {"Al": [[6.67, 0.76, 9.81], [7.34, 6.22, 6.48], [7.03, 0.48, 2.7], [3.36, 5.39, 0.06], [3.27, 4.94, 3.36], [2.17, 10.28, 5.48], [8.91, 10.25, 8.12], [4.11, 10.27, 8.61], [7.69, 3.34, 0.91], [3.25, 7.39, 5.71], [9.88, 4.88, 7.01], [4.94, 5.93, 7.77], [10.19, 2.41, 9.07], [5.5, 6.07, 1.47], [0.12, 5.07, 10.18], [7.03, 1.5, 6.56], [8.06, 9.26, 5.33], [4.72, 3.1, 9.65], [8.44, 6.57, 0.81], [5.95, 3.12, 2.86], [0.38, 4.46, 2.79], [3.75, 1.99, 6.9], [3.8, 0.62, 2.68], [10.19, 10.21, 3.46], [5.14, 3.87, 5.43], [3.29, 8.45, 0.68], [1.11, 9.21, 9.7], [9.21, 0.68, 0.77], [6.49, 8.07, 9.36], [1.97, 4.52, 5.63], [1.83, 6.68, 8.06], [0.38, 1.82, 6.16], [4.99, 9.91, 5.3], [9.36, 7.67, 8.35]], "O": [[6.1, 9.34, 3.54], [3.31, 3.53, 0.32], [1.44, 8.25, 0.89], [5.41, 1.38, 2.74], [8.8, 4.81, 0.92], [8.88, 2.24, 10.27], [4.81, 8.09, 5.18], [8.43, 2.12, 5.61], [2.1, 1.36, 6.63], [0.7, 8.66, 3.4], [6.76, 6.96, 0.46], [0.48, 3.55, 6.09], [4.49, 3.76, 3.75], [2.14, 8.64, 5.88], [5.84, 6.64, 3.08], [8.92, 6.44, 7.26], [5.56, 9.66, 9.44], [8.07, 8.73, 8.95], [9.31, 3.97, 3.68], [4.67, 4.79, 9.09], [0.71, 6.12, 2.28], [2.84, 9.48, 9.52], [7.42, 0.96, 8.21], [4.23, 0.03, 6.88], [1.16, 5.74, 6.75], [7.33, 7.56, 5.13], [6.24, 2.43, 10.17], [1.38, 1.93, 9.81], [0.9, 3.8, 1.17], [4.22, 7.08, 0.05], [1.81, 5.7, 9.58], [3.08, 5.91, 4.82], [10.04, 4.13, 8.67], [8.33, 4.66, 6.03], [3.72, 5.58, 1.81], [3.48, 6.84, 7.44], [6.3, 7.02, 7.95], [4.12, 1.76, 8.68], [8.45, 10.1, 3.8], [9.12, 9.24, 6.7], [1.76, 4.13, 3.82], [0.81, 8.09, 8.38], [0.03, 0.74, 1.99], [9.95, 10.15, 9.68], [3.9, 9.41, 1.9], [3.45, 3.69, 6.29], [6.72, 3.66, 4.4], [0.63, 0.66, 4.84], [9.13, 7.81, 1.81], [7.58, 2.29, 2.36], [5.73, 5.32, 6.3], [6.66, 10.26, 5.82], [6.19, 4.37, 1.52], [3.59, 0.33, 4.43], [2.63, 1.7, 1.96], [7.51, 0.1, 0.95], [9.91, 1.4, 7.68], [5.51, 2.37, 6.37], [9.59, 6.62, 9.79]], "Si": [[8.29, 3.55, 4.81], [2.02, 2.6, 0.81], [6.03, 7.82, 4.08], [0.41, 7.7, 2.15]]}}, "density": {"method": "The volume that VASP's r²SCAN+rVV10 gave after the learned potential's quench.", "known_error": "It was 4% from the measured density (root mean square) in 45 oxide glasses and dense films.", "g_per_cm3": 3.0}, "thermal_conductivity": {"method": "Calculated by the harmonic theory of Allen and Feldman, in r²SCAN+rVV10 without spin, by our plane-wave PAW DFT code. That relaxed the cell's atoms again at its volume, to 0.003 eV/Å, and found its force constants by perturbation theory, at 500 eV and Γ. They were interpolated to 4×4×4 wavevectors, with the long-ranged forces of the Born charges. A mode's diffusivity sums its couplings to the others by the heat flux, and we gave that sum's delta function a Gaussian's standard deviation of 1.6 meV, which is four spacings of the lower half of the modes. The modes have Bose–Einstein statistics, and the structure is frozen at every temperature. Anharmonicity, the long free paths of sound waves, any electrons' heat and a film's interfaces are left out.", "known_error": "It usually reads low, and it failed its check on films. For about 55 bulk oxide glasses at room temperature, it gave a median 0.8 of the measured value, and 0.65 to 1.1 for eight in ten. About a quarter of those were measured as diffusivities, which we multiplied by our own heat capacities. For 19 oxide and nitride films the median was 0.8 too, but that range was 0.5 to 1.6, and it predicted the changes between one laboratory's films no better than assuming none. In–Zn and In–Ga–Zn oxides read 0.45 to 0.75, and no oxide of Hf or Zr could be checked. Other temperatures are nearly unchecked, and the cold values can be much lower still, as Si₃N₄'s was at 100 K.", "at_300_k_w_per_m_k": 1.41, "along_x_y_and_z_at_300_k_w_per_m_k": [1.57, 1.37, 1.29], "by_temperature_w_per_m_k": {"100 K": 0.54, "150 K": 0.857, "200 K": 1.1, "250 K": 1.28, "300 K": 1.41, "400 K": 1.58, "500 K": 1.68, "600 K": 1.74}}, "dielectric_response": {"method": "Perturbation theory in r²SCAN+rVV10 by our DFT code, on a shifted 2×2×2 mesh, with the ions' part from the harmonic modes at Γ. One soft mode can dominate that part in a cell.", "known_error": "These weren't themselves checked against measurements. In 356 oxide cells both constants were a median 2% above those of a method in VASP, whose static constant erred by about 25% against measured oxides. That one was 1.6 to 1.8 times too high for five of nine films with much La or Zr, and only 0.4 to 0.6 of the four highest measured constants, those of Nb₂O₅, SrTa₂O₆, LaLuO₃ and a bismuth borate.", "electronic_dielectric_constant": 2.7, "static_dielectric_constant": 7.4, "mean_born_charges_e": {"Al": 2.74, "O": -1.79, "Si": 3.17}}, "run_times": ["r²SCAN+rVV10 relaxation, perturbation theory with a field and Allen–Feldman sums in our DFT code (97 atoms): 339 s on 16 vCPUs (AMD EPYC)."]}